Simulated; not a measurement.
{"formula": "Sc4CoPt2", "space_group": "R-3m", "property": "altermagnetism and spin splitting", "method": {"name": "r²SCAN", "program": "dft", "known_error": "Its classing of a given order agreed with a second analysis for all 137 antiferromagnets in our tests, so it is as sure as the calculated order and structure."}, "notes": ["The values leave out spin–orbit coupling.", "The remaining notes are on the crystal's structure and ground state.", "r²SCAN puts the magnetic metals Cr, Fe and Co too low in energy beside many of their compounds, so one that has been made can seem unstable, most of all where that element is among its competing phases.", "r²SCAN can give a metal moments that are too large, or that the real one lacks, and can choose the wrong order."], "values": {"is_altermagnet": false, "largest_spin_moment_within_a_sphere_μB": 1.27}, "structure": {"cell": {"a": 4.548, "c": 22.213}, "sites": [["Sc", "6c", 0, 0, 0.125], ["Sc", "6c", 0, 0, 0.3759], ["Co", "3a", 0, 0, 0], ["Pt", "6c", 0, 0, 0.2516]], "relaxed_in": "r²SCAN", "starting_structure": "a calculated one from the Alexandria database"}, "ground_state": {"method": "r²SCAN", "program": "dft", "energy_above_hull_meV_per_atom": 27, "magnetic_order": "antiferromagnetic"}, "notes_on_the_results": {"notes": ["In the calculated order, spins are opposed in 2/3 of the Co–Co pairs at 4.55 Å. The real crystal's pattern can be another.", "It isn't an altermagnet, since a translation takes one spin's atoms to the other's, which makes the two spins' bands the same at every k-point. None of the orders that were searched is one."]}}